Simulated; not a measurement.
{"formula": "Na3TlCl6", "space_group": "C2", "property": "effective masses", "method": {"name": "r²SCAN+rVV10 without spin–orbit coupling or phonons, as the bare bands' conductivity masses, averaged over each edge's carriers at 300 K", "program": "The DFT code and BoltzTraP2 26.3.1", "known_error": "In our tests against HSE06 with spin–orbit coupling, r²SCAN's mean masses were 8% off for the electrons of 12 semiconductors and 13% off for the holes of nine, which were mostly too light."}, "notes": ["A carrier's mass is the harmonic mean over directions.", "The distance to the next band is the least at one k-point, among the states within 0.1 eV of the edge.", "Coordinates of k are in the reciprocal axes of the conventional cell.", "The remaining notes are on the crystal's structure and ground state.", "The gap of a halide in r²SCAN+rVV10 is typically 25 to 35% too narrow, by our tests."], "values": {"electron_mass_mₑ": 1.3, "electron_masses_by_direction_mₑ": {"at 2° from [101]": 0.95, "along b": 1.4, "along [10−1]": 2.1}, "electron_density_of_states_mass_mₑ": 1.2, "effective_density_of_conduction_states_at_300_K_per_cm3": 3.4e+19, "conduction_bottom_at": "Γ", "distance_to_the_next_conduction_band_eV": 4.14, "hole_mass_mₑ": 3.0, "hole_masses_by_direction_mₑ": {"at 3° from [101]": 1.4, "along b": 5.1, "at 2° from [10−1]": 8.4}, "hole_density_of_states_mass_mₑ": 3.8, "effective_density_of_valence_states_at_300_K_per_cm3": 1.9e+20, "valence_top_at": "zone-boundary point k = (0, 1, 0)", "distance_to_the_next_valence_band_eV": 0.02}, "structure": {"cell": {"a": 6.836, "b": 11.711, "c": 6.74, "beta": 109.97}, "sites": [["Na", "2a", 0, 0, 0], ["Na", "2a", 0, 0.3305, 0], ["Na", "2b", 0, 0.4932, 0.5], ["Tl", "2a", 0, 0.6681, 0], ["Cl", "4c", 0.2337, 0.509, 0.2387], ["Cl", "4c", 0.2315, 0.6647, 0.7653], ["Cl", "4c", 0.2403, 0.8275, 0.2346]], "relaxed_in": "r²SCAN+rVV10", "starting_structure": "a calculated one, made by putting other elements into a structure from the Materials Project or the Crystallography Open Database and relaxing it with the learned potential PET-OMat"}, "ground_state": {"method": "r²SCAN+rVV10", "program": "dft", "energy_above_hull_meV_per_atom": 4, "magnetic_order": "none"}, "run_times": {"this_property": ["r²SCAN+rVV10 single point with band energies, 5 runs (10 atoms, 36 k-points): from 5 s (bands at 68 k-points) to 35 s (bands at 320 k-points) on 16 vCPUs, summing to 85 s.", "BoltzTraP2, band interpolation and Boltzmann transport (10 atoms, 8 bands, 444 irreducible k-points): 11 s on 4 vCPUs (AMD EPYC).", "Together these used 23 vCPU-minutes."]}}